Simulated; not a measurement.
{"formula": "Sc4Ni2RhZn", "space_group": "R-3m", "property": "electric field gradients and quadrupole couplings", "method": {"name": "r²SCAN", "program": "our DFT code", "known_error": "In our tests on 74 crystals, 83 quadrupole couplings of various elements lay typically 10% from the measured ones, and within 25% four times in five, though small ones can be far off."}, "notes": ["The gradients are for atoms at rest. Vzz is the tensor's principal value of largest size. A coupling is the size of eQVzz/h, for the isotope's tabulated quadrupole moment Q (Stone, IAEA, INDC(NDS)-0833, 2021). A site's number counts its element's sites in the structure's order.", "The gradient at Ni is less sure than the known error says. In our repeats of gradients over 0.3 × 10²¹ V/m² that passed our other checks, our DFT code's and VASP's sizes differed by over a quarter at 17 of 48 sites of Ni and 12 of 44 of Ir, against 4% of all others."], "caution": "Some of these results are doubtful; see the notes after them.", "values": {"sites": {"Sc1": {"Vzz_1e21_V_per_m2": -1.1, "asymmetry": 0.0, "Vzz_axis": "along c (along its bonds to Ni and Rh)", "isotope": "45Sc", "quadrupole_coupling_size_MHz": 5.83, "highest_NQR_line_MHz": 1.25}, "Sc2": {"Vzz_1e21_V_per_m2": 1.13, "asymmetry": 0.0, "Vzz_axis": "along c (along its bonds to Ni and Zn)", "isotope": "45Sc", "quadrupole_coupling_size_MHz": 6.01, "highest_NQR_line_MHz": 1.29}, "Ni": {"Vzz_1e21_V_per_m2": -0.29, "asymmetry": 0.0, "isotope": "61Ni", "quadrupole_coupling_size_MHz": 1.12, "highest_NQR_line_MHz": 0.559}, "Rh": {"Vzz_1e21_V_per_m2": 0.31, "asymmetry": 0.0}, "Zn": {"Vzz_1e21_V_per_m2": 0.18, "asymmetry": 0.0, "isotope": "67Zn", "quadrupole_coupling_size_MHz": 0.521, "highest_NQR_line_MHz": 0.156}}}, "structure": {"cell": {"a": 4.537, "c": 22.314}, "sites": [["Sc", "6c", 0, 0, 0.1226], ["Sc", "6c", 0, 0, 0.3732], ["Ni", "6c", 0, 0, 0.2505], ["Rh", "3a", 0, 0, 0], ["Zn", "3b", 0, 0, 0.5]], "relaxed_in": "r²SCAN", "starting_structure": "a calculated one from the Alexandria database"}, "ground_state": {"method": "r²SCAN", "program": "our DFT code", "energy_above_hull_meV_per_atom": 17, "magnetic_order": "none"}, "notes_on_the_results": {"notes": ["At Ni, Rh and Zn, a coarser mesh of k-points may change the gradient by up to a quarter, or by 0.04 × 10²¹ V/m² where it is small."]}, "run_times": {"this_property": ["Our DFT code, r²SCAN single point with electric field gradients (8 atoms, 2,916 k-points): 16 s on 16 vCPUs (AMD EPYC).", "Our DFT code, r²SCAN single point with electric field gradients (8 atoms, 1,372 k-points): 28 s on 4 vCPUs (AMD EPYC).", "Together these used 6.1 vCPU-minutes."]}}